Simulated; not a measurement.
{"formula": "Y4Si2C", "space_group": "C2/m", "property": "plasma frequency and Fermi velocity", "method": {"name": "r²SCAN", "program": "The DFT code and BoltzTraP2 26.3.1", "known_error": "In our tests on 28 metals, its plasma frequencies missed the measured ones by 13% in the median and were mostly too high, most of all in the magnets Fe and FeSn, at 1.7 and 2.6 times the measured."}, "notes": ["BoltzTraP2 interpolated the bands from 357 irreducible k-points. The sums over the Fermi surface are at 300 K, without spin–orbit coupling. The plasma frequency is Drude's, unscreened. All electrons are taken to have one mean free path λ, which isn't calculated. Correlations that make electrons heavier are left out.", "These are the figures of the magnetic order that is given, and can change much with that order.", "The remaining notes are on the crystal's structure and ground state.", "r²SCAN can give a metal moments that are too large, or that the real one lacks, and can choose the wrong order."], "structure": {"cell": {"a": 11.693, "b": 3.914, "c": 8.228, "beta": 125.36}, "sites": [["Y", "4i", 0.0835, 0, 0.3513], ["Y", "4i", 0.3385, 0, 0.9234], ["Si", "4i", 0.3849, 0, 0.3463], ["C", "2a", 0, 0, 0]], "relaxed_in": "r²SCAN", "starting_structure": "a calculated one from the Alexandria database"}, "values": {"plasma_frequency_eV": 2.15, "rms_fermi_velocity_1e5_m_per_s": 3.43, "resistivity_times_mean_free_path_1e-16_ohm_m2": 38.9, "lowest_plasma_frequency_eV": 1.49, "highest_plasma_frequency_eV": 2.78, "resistivity_times_mean_free_path_along_best_axis_1e-16_ohm_m2": 25.0, "resistivity_times_mean_free_path_along_worst_axis_1e-16_ohm_m2": 74.9, "spin_polarisation_of_current_percent": 62}, "ground_state": {"method": "r²SCAN", "program": "dft", "energy_above_hull_meV_per_atom": 71, "magnetic_order": "ferromagnetic", "kind_of_order_is_decided_in_this_method": false}, "notes_on_the_results": {"notes": ["The plasma frequency is 2.78 eV along b, 1.99 at 9° from a and 1.49 at 9° from the normal to the ab plane, with a root mean square of 2.15.", "The resistivity times λ is 25.0 × 10⁻¹⁶ Ω m² along b, 42.0 at 15° from a and 74.9 at 15° from the normal to the ab plane, with a harmonic mean of 38.9.", "The mean plasma frequency is 1.94 eV for the majority spin and 0.94 eV for the minority spin, which add in squares. In these sums the two spins have 0.26 and 0.07 states per eV and atom, with root-mean-square velocities of 3.51 and 3.14 × 10⁵ m/s. With one relaxation time, the current's spin polarisation is 62%, in favour of the majority spin."]}, "run_times": {"this_property": ["r²SCAN single point with band energies, 3 runs (7 atoms, 540 k-points, spin-polarised): from 14 s (bands at 320 k-points) to 20 s (bands at 357 k-points) on 16 vCPUs, summing to 52 s.", "BoltzTraP2, band interpolation and Boltzmann transport, 2 runs (7 atoms, 7 bands): 4 s (137 irreducible k-points) and 5 s (357 irreducible k-points) on 4 vCPUs (Intel Xeon).", "Together these used 14 vCPU-minutes."]}}